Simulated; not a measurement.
{"formula": "Sr2Pt4Ga3As", "space_group": "P-4m2", "property": "electric field gradients and quadrupole couplings", "method": {"name": "r²SCAN", "program": "dft", "known_error": "In our tests on 74 crystals, 83 quadrupole couplings of various elements lay typically 10% from the measured ones, and within 25% four times in five, though small ones can be far off."}, "notes": ["The gradients are for atoms at rest. Vzz is the tensor's principal value of largest size. A coupling is the size of eQVzz/h, for the isotope's tabulated quadrupole moment Q (Stone, IAEA, INDC(NDS)-0833, 2021). A site's number counts its element's sites in the structure's order.", "Spin–orbit coupling is left out, which can move the gradients at and beside Pt. In our tests it moved some heavy elements' by next to nothing, and Bi's in Bi₂Se₃ by over half."], "caution": "Some of these results are doubtful; see the notes after them.", "values": {"sites": {"Sr": {"Vzz_1e21_V_per_m2": -1.19, "asymmetry": 0.05, "isotope": "87Sr", "quadrupole_coupling_size_MHz": 8.78, "highest_NQR_line_MHz": 1.46}, "Pt1": {"Vzz_1e21_V_per_m2": null}, "Pt2": {"Vzz_1e21_V_per_m2": null}, "Pt3": {"Vzz_1e21_V_per_m2": null}, "Ga1": {"Vzz_1e21_V_per_m2": -2.9, "asymmetry": 0.0, "isotope": "69Ga", "quadrupole_coupling_size_MHz": 12.0, "highest_NQR_line_MHz": 5.99}, "Ga2": {"Vzz_1e21_V_per_m2": -3.9, "asymmetry": 0.09, "isotope": "69Ga", "quadrupole_coupling_size_MHz": 16.1, "highest_NQR_line_MHz": 8.08}, "As": {"Vzz_1e21_V_per_m2": -7.08, "asymmetry": 0.0, "Vzz_axis": "along c", "isotope": "75As", "quadrupole_coupling_size_MHz": 53.2, "highest_NQR_line_MHz": 26.6}}}, "structure": {"cell": {"a": 4.471, "c": 9.909}, "sites": [["Sr", "2g", 0, 0.5, 0.2504], ["Pt", "1a", 0, 0, 0], ["Pt", "1b", 0.5, 0.5, 0], ["Pt", "2g", 0, 0.5, 0.6223], ["Ga", "1c", 0.5, 0.5, 0.5], ["Ga", "2g", 0, 0.5, 0.8774], ["As", "1d", 0, 0, 0.5]], "relaxed_in": "r²SCAN", "starting_structure": "a calculated one from the Alexandria database"}, "ground_state": {"method": "r²SCAN", "program": "dft", "energy_above_hull_meV_per_atom": 57, "magnetic_order": "none"}, "notes_on_the_results": {"notes": ["In 10²¹ V/m², Vzz comes out as +20.6 (asymmetry 0.00) at Pt1, +20.5 (asymmetry 0.00) at Pt2 and +17.4 (asymmetry 0.13) at Pt3. That isn't given as a value, since it's what is left of large parts that cancel, on which our codes have disagreed.", "By Löwdin's projections, As's p orbital along the axis of Vzz holds 1.24 electrons, and the two across it 1.12 each on average. These counts move charge from anions to cations, so they compare only between sites with like neighbours, and to about 0.03 electron. In our tests an imbalance of under 0.2 electron followed the gradient poorly.", "At Sr, Ga1 and Ga2, a coarser mesh of k-points may change the gradient by up to a quarter, or by 0.04 × 10²¹ V/m² where it is small."]}, "run_times": {"this_property": ["r²SCAN single point with electric field gradients, 2 runs (10 atoms): 19 s (968 k-points) and 34 s (1,944 k-points) on 16 vCPUs (AMD EPYC).", "r²SCAN single point (10 atoms, 432 k-points): 44 s on 4 vCPUs (AMD EPYC).", "Together these used 17 vCPU-minutes."]}}